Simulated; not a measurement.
{"formula": "Co2PdNb4Se12", "space_group": "C2/m", "property": "orbital make-up of the electronic states", "method": {"name": "r²SCAN+rVV10, with Löwdin's projections of the states", "program": "our DFT code", "known_error": "In our tests on 61 crystals, our DFT code and VASP agreed within 0.05 eV on a centre and 1 point on a share nine times in ten, but another choice of orbitals often changes a share by 10 to 60% of itself, and typically moves a centre by 0.1 eV, or by 0.3 for an early metal's d and 0.7 for a metal's p."}, "notes": ["Our DFT code projects the states on free atoms' orbitals, made orthogonal by Löwdin's method, and our own script averages over energy, so counts and shares are approximate.", "A shell's centre is the mean energy of the middle 80% of its filled states, over all its element's atoms, and its marks are the means around their 10% and 90% points. Its count includes its share of the bonds, so a formally empty shell has one too.", "Energies are from the Fermi level, and states are counted down to −12 eV, or −17 for Nb 4d and Se 4p. A shell may have gaps between its marks, so its centre is a mean and needn't be a level. Weight in a distant band can pull a mark far out, and the centre too.", "Densities of states are of both spins, and are converged to about 5%, except beside narrow peaks and in dips. Those at the Fermi level are averaged over about 0.1 eV, so beside a steep edge they take in its tail.", "The rest of the states lies in shells that aren't named, such as most elements' outer s, or in no orbital, as between the atoms. Most metals' empty p shells aren't projected on, so their neighbours' counts and shares take in part of that weight.", "These states are calculated without spin–orbit coupling, which would split Se 4p."], "caution": "The crystal's structure or ground state is in some doubt; see the notes after the results.", "structure": {"cell": {"a": 13.027, "b": 3.409, "c": 19.236, "beta": 108.44}, "sites": [["Co", "4i", 0.2287, 0, 0.2828], ["Pd", "2a", 0, 0, 0], ["Nb", "4i", 0.2579, 0, 0.5947], ["Nb", "4i", 0.3784, 0, 0.8503], ["Se", "4i", 0.0369, 0, 0.8831], ["Se", "4i", 0.1284, 0, 0.453], ["Se", "4i", 0.1926, 0, 0.0733], ["Se", "4i", 0.1868, 0, 0.7648], ["Se", "4i", 0.378, 0, 0.3902], ["Se", "4i", 0.4019, 0, 0.7193]], "relaxed_in": "r²SCAN+rVV10", "starting_structure": "a calculated one from the Materials Project"}, "values": {"filled_shells": {"Co 3d": {"electrons_per_atom": 7.8, "centre_eV": -1.82, "lower_mark_eV": -4.0, "upper_mark_eV": -0.7}, "Pd 4d": {"electrons_per_atom": 8.9, "centre_eV": -2.96, "lower_mark_eV": -4.8, "upper_mark_eV": -1.2}, "Nb 4d": {"electrons_per_atom": 4.1, "centre_eV": null, "lower_mark_eV": null, "upper_mark_eV": -0.8}, "Se 4p": {"electrons_per_atom": 4.3, "centre_eV": -3.2, "lower_mark_eV": -5.3, "upper_mark_eV": -1.0}}, "states_at_the_fermi_level_per_eV_per_atom": 0.1, "mean_states_per_eV_per_atom_in_ranges_from_the_fermi_level": {"−1.5 to 0 eV": 0.81, "−0.3 to 0 eV": 0.2, "0 to 0.3 eV": 0.066, "0 to 1.5 eV": 0.36}, "shares_at_the_fermi_level_percent": {"Nb 4d": 42, "Se 4p": 39, "Co 3d": 8, "Pd 4d": 7, "the rest": 4}, "states_at_the_fermi_level_per_eV_per_atom_of_its_element": {"Co 3d": 0.078, "Pd 4d": 0.14, "Nb 4d": 0.21, "Se 4p": 0.063}}, "ground_state": {"method": "r²SCAN+rVV10", "program": "our DFT code", "energy_above_hull_meV_per_atom": 0, "magnetic_order": "none"}, "notes_on_the_results": {"notes": ["Part of Nb 4d lies far down, among the s bands, which pull its lower mark down to −8.6 eV, and can pull its centre too, which comes out at −3.07 eV, so neither is given as a value.", "Within 1.5 eV of the Fermi level the density of states, per eV and atom and averaged over about 0.1 eV, is highest (1.46) at −1.25 eV. Within 1.5 eV of the Fermi level it is lowest (0.063) at +0.25 eV.", "The remaining notes are on the crystal's structure and ground state.", "The ground state's bands, in r²SCAN+rVV10, touch or overlap only slightly, and that functional can close a real gap."]}, "run_times": {"this_property": ["Our DFT code, r²SCAN+rVV10 single point with density of states (19 atoms, 11×11×11 k-mesh, 20×20×20 k-mesh for the density of states): 12 min on 16 vCPUs (AMD EPYC)."]}}